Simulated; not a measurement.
{"formula": "Zr4BiSbP2", "space_group": "P-6m2", "property": "Bader charges", "method": {"name": "r²SCAN, with Bader's analysis of the density", "program": "our DFT code", "known_error": "In our tests on over 100 crystals, our DFT code's and VASP's mean charges of an element differed by 0.01 e in the median, and by about 0.3 e at most, in perchlorates, where our DFT code's match a calculation with all the electrons."}, "notes": ["A Bader charge is not an oxidation state: in a salt it's usually smaller, and in an alloy it also counts how the atoms share the space.", "Our own script averages the atoms' charges, and gives any maximum of the density on a bond between two like atoms of a non-metal or metalloid to those atoms.", "Electrons between the atoms, as in an electride, count as an atom's unless the density has a maximum there.", "The values leave out spin–orbit coupling."], "values": {"mean_charges_e": {"Zr": 1.57, "Bi": -1.16, "Sb": -1.27, "P": -1.93}, "mean_basin_volumes_Å3": {"Zr": 14.9, "Bi": 33.2, "Sb": 31.8, "P": 24.3}}, "structure": {"cell": {"a": 3.855, "c": 13.456}, "sites": [["Zr", "2g", 0, 0, 0.3546], ["Zr", "2h", "1/3", "2/3", 0.1529], ["Bi", "1a", 0, 0, 0], ["Sb", "1d", "1/3", "2/3", 0.5], ["P", "2i", "2/3", "1/3", 0.253]], "relaxed_in": "r²SCAN", "starting_structure": "a calculated one from the Open Quantum Materials Database"}, "ground_state": {"method": "r²SCAN", "program": "our DFT code", "energy_above_hull_meV_per_atom": 0, "magnetic_order": "none"}, "run_times": {"this_property": ["Our DFT code, r²SCAN single point with Bader charges (8 atoms, 676 k-points): 27 s on 4 vCPUs (AMD EPYC)."]}}